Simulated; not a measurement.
{"formula": "Ta3MoSeS7", "space_group": "R3m", "property": "Bader charges", "method": {"name": "r²SCAN+rVV10, with Bader's analysis of the density", "program": "our DFT code", "known_error": "In our tests on over 100 crystals, our DFT code's and VASP's mean charges of an element differed by 0.01 e in the median, and by about 0.3 e at most, in perchlorates, where our DFT code's match a calculation with all the electrons."}, "notes": ["Sites are numbered by element in the order of the structure's list, and are given only where an element's atoms differ by 0.05 e or more.", "A Bader charge is not an oxidation state: in a salt it's usually smaller, and in an alloy it also counts how the atoms share the space.", "Our own script averages the atoms' charges, and gives any maximum of the density on a bond between two like atoms of a non-metal or metalloid to those atoms.", "Electrons between the atoms, as in an electride, count as an atom's unless the density has a maximum there.", "The values leave out spin–orbit coupling."], "caution": "The crystal's structure or ground state is in some doubt; see the notes after the results.", "structure": {"cell": {"a": 3.307, "c": 74.14}, "sites": [["Ta", "3a", 0, 0, 0], ["Ta", "3a", 0, 0, 0.2502], ["Ta", "3a", 0, 0, 0.5005], ["Mo", "3a", 0, 0, 0.7482], ["Se", "3a", 0, 0, 0.4373], ["S", "3a", 0, 0, 0.146], ["S", "3a", 0, 0, 0.1881], ["S", "3a", 0, 0, 0.3947], ["S", "3a", 0, 0, 0.6456], ["S", "3a", 0, 0, 0.6877], ["S", "3a", 0, 0, 0.8958], ["S", "3a", 0, 0, 0.9379]], "relaxed_in": "r²SCAN+rVV10", "starting_structure": "a calculated one, made by putting other elements into a structure from the Materials Project or the Crystallography Open Database and relaxing it with the learned potential PET-OMat"}, "values": {"mean_charges_e": {"Ta": 1.85, "Mo": 1.21, "Se": -0.49, "S": -0.9}, "charges_of_unlike_sites_e": {"S1": -0.95, "S2": -0.93, "S3": -0.69, "S4": -0.93, "S5": -0.93, "S6": -0.93, "S7": -0.93}, "mean_basin_volumes_Å3": {"Ta": 12.5, "Mo": 13.4, "Se": 23.8, "S": 22.8}}, "ground_state": {"method": "r²SCAN+rVV10", "program": "our DFT code", "energy_above_hull_meV_per_atom": 6, "magnetic_order": "ferromagnetic", "kind_of_order_is_decided_in_this_method": false}, "notes_on_the_results": {"notes": ["The remaining notes are on the crystal's structure and ground state.", "The crystal's relaxation moved far from the starting structure.", "The magnetic order is undecided, since the lowest states are too close to rank with confidence. DFT often gives a metal weak moments that the real one lacks, so this one's may not be real."]}, "run_times": {"this_property": ["Our DFT code, r²SCAN+rVV10 single point with Bader charges (12 atoms, 512 k-points, spin-polarised): 7.2 min on 16 vCPUs (AMD EPYC)."]}}